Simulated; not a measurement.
{"formula": "Y2InPb3", "space_group": "Cmmm", "property": "relaxed structure and formation energy", "method": {"name": "r²SCAN", "program": "our DFT code", "known_error": "On alloys and other crystals with few anions or none in our tests, it missed measured formation enthalpies by 0.05 eV per atom and volumes by 1.5% on average. Its competing phases and elements may have used any of our builds. Put on one zero, their energies agreed within 0.13 meV per atom in nine of ten, but about one magnetic run in fifty ended in another state."}, "notes": ["A learned potential took the relaxation's first steps, and DFT finished it. No distortion of lower symmetry was looked for, except any that an order of spins or orbitals brings, so the crystal may be unstable against one.", "The values with spin–orbit coupling rest on a further run, with no atom moved. All the others leave it out. In our tests on six compounds, our DFT code and VASP differed by 0.01 eV per atom on average in the coupling's effect on the formation energy.", "The hull is built from a list of measured and predicted phases of these elements, in the same method. Most of those were relaxed by a learned potential and then loosely by DFT, which in a few left the potential's cell as it was.", "In our tests the cohesive energies of 22 transition metals missed by 0.4 eV per atom on average, and a compound carries its elements' errors in proportion.", "Without spin–orbit coupling, which lowers free atoms of Tl, Pb, Bi and Po, the cohesive energy is too high.", "The states at the Fermi level are averaged over about 0.1 eV.", "A label such as Pb1 counts that element's sites, in the structure's order.", "The formation energy is relative to hcp Y (ferromagnetic in r²SCAN, unlike the real metal; the moments lower that metal by about 40 meV per Y atom), tetragonal In and fcc Pb.", "Our list of phases has no other structure of this formula, so none was compared."], "values": {"formation_energy_eV_per_atom": -0.526, "energy_above_hull_meV_per_atom": 10, "cohesive_energy_eV_per_atom": 3.71, "band_gap_eV": 0.0, "states_at_fermi_level_per_eV_per_atom": 0.45, "unenhanced_sommerfeld_coefficient_mJ_per_K2_per_mol_of_atoms": 1.05, "density_g_per_cm3": 9.19, "volume_Å3_per_atom": 27.54, "magnetic_order": "none", "formation_energy_with_spin_orbit_eV_per_atom": -0.542, "band_gap_with_spin_orbit_eV": 0.0, "states_at_fermi_level_with_spin_orbit_per_eV_per_atom": 0.41, "dimensions_of_bonding": 3, "is_polar": false, "nearest_neighbours_Å": {"In–Pb": 3.24, "Pb–Pb": 3.25, "Y–Pb": 3.25}, "neighbours": {"Y": "8 Pb (2 at 3.25, 4 at 3.27 and 2 at 3.62 Å), 2 In at 3.29 Å and 2 Y at 3.93 Å", "In": "8 Pb (4 at 3.24 and 4 at 3.58 Å) and 4 Y at 3.29 Å", "Pb1": "4 In at 3.24 Å, 4 Y at 3.25 Å and 4 Pb at 3.62 Å [cuboctahedron]", "Pb2": "4 Pb (2 at 3.25 and 2 at 3.62 Å), 6 Y (4 at 3.27 and 2 at 3.62 Å) and 2 In at 3.58 Å"}, "lowest_mixture_of_other_formulas": [{"formula": "YPb2", "space_group": "Cmcm", "share_of_atoms": 0.694, "formation_energy_eV_per_atom": -0.511, "structure_is_from": "the Materials Project"}, {"formula": "YIn3", "space_group": "Pm-3m", "share_of_atoms": 0.222, "formation_energy_eV_per_atom": -0.528, "structure_is_from": "the Materials Project"}, {"formula": "Y5Pb4", "space_group": "Pnma", "share_of_atoms": 0.083, "formation_energy_eV_per_atom": -0.76, "structure_is_from": "the Materials Project"}], "energy_above_that_mixture_meV_per_atom": 10}, "structure": {"cell": {"a": 4.518, "b": 15.781, "c": 4.636}, "sites": [["Y", "4i", 0, 0.3517, 0], ["In", "2c", 0.5, 0, 0.5], ["Pb", "2a", 0, 0, 0], ["Pb", "4j", 0, 0.1759, 0.5]], "relaxed_in": "r²SCAN", "before_relaxation": {"source": "a calculated one from the Alexandria database", "space_group": "Cmmm", "cell": {"a": 4.574, "b": 15.608, "c": 4.693}, "sites": [["Y", "4i", 0, 0.351, 0], ["In", "2c", 0.5, 0, 0.5], ["Pb", "2a", 0, 0, 0], ["Pb", "4j", 0, 0.1744, 0.5]]}}, "notes_on_the_results": {"notes": ["The relaxed crystal is itself among the listed phases, one from Alexandria.", "No lower state came from starting with parallel or opposed spins."]}, "run_times": {"relaxation_and_ground_state": ["The learned potential PET-MAD, first guess at the structure, which DFT may not use (6 atoms): 21 s on 4 vCPUs (Intel Xeon).", "Our DFT code, r²SCAN single point, 11 runs: from 7 s (6 atoms, 216 k-points, light settings) to 30 s (12 atoms, 108 k-points, spin-polarised, light settings) on 4 vCPUs (Intel Xeon), summing to 3.4 min.", "Our DFT code, r²SCAN single point, 2 runs (12 atoms, 120 k-points, spin-polarised, light settings): 10 to 13 s each on 16 vCPUs (Intel Xeon).", "Our DFT code, r²SCAN relaxation (6 atoms, 216 k-points, 5 steps): 27 s on 4 vCPUs (Intel Xeon).", "Our DFT code, r²SCAN relaxation (6 atoms, 576 k-points, 4 steps): 14 s on 16 vCPUs (Intel Xeon).", "Our DFT code, r²SCAN single point with band energies (6 atoms, 280 k-points, bands at 262 k-points): 13 s on 16 vCPUs (Intel Xeon).", "Our DFT code, r²SCAN single point with density of states (6 atoms, 189 k-points, 1,512-point k-mesh for the density of states): 8 s on 16 vCPUs (Intel Xeon).", "Our DFT code, r²SCAN+SOC single point with density of states (6 atoms, 189 k-points, 1,512-point k-mesh for the density of states): 30 s on 16 vCPUs (Intel Xeon).", "Together these used 40 vCPU-minutes."]}}